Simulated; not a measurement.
{"formula": "ScRuB2", "space_group": "Pnma", "property": "Mössbauer parameters", "of": {"nucleus": "99Ru"}, "method": {"name": "r²SCAN", "program": "dft", "known_error": "In our tests its isomer shifts missed 11 measured ones by 0.06 mm/s on average, of a range of 1.9."}, "notes": ["The parameters are for atoms at rest. Velocities are for the γ ray of 89.4 keV. The coupling is eQVzz, for the excited level's tabulated quadrupole moment Q of +231 mb (Stone, IAEA, INDC(NDS)-0833, 2021).", "The isomer shift is against Ru metal, from the density at the nucleus by a straight line that is fitted to the measured shifts of 11 sites. Four of those are complex ions, which we calculated in salts of our own choice. We haven't compared this nucleus's calculated couplings with measured ones."], "structure": {"cell": {"a": 5.646, "b": 5.172, "c": 6.132}, "sites": [["Sc", "4c", 0.0112, 0.25, 0.1705], ["Ru", "4c", 0.1805, 0.25, 0.679], ["B", "8d", 0.1415, 0.582, 0.4668]], "relaxed_in": "r²SCAN", "starting_structure": "a calculated one, made by putting other elements into a structure from the Materials Project or the Crystallography Open Database and relaxing it with the learned potential PET-OMat"}, "values": {"sites": {"Ru": {"isomer_shift_mm_per_s": -0.12, "quadrupole_coupling_mm_per_s": 0.46, "Vzz_1e21_V_per_m2": 5.94, "asymmetry": 0.68, "Vzz_axis": "at 78° to its shortest bond (to B)"}}}, "ground_state": {"method": "r²SCAN", "program": "dft", "energy_above_hull_meV_per_atom": 22, "magnetic_order": "none"}, "notes_on_the_results": {"notes": ["By Löwdin's projections, Ru's d orbitals hold 7.16 electrons, and dxy + dx²−y² − (dxz + dyz)/2 − dz² is −0.22, with z along the axis of Vzz. These counts move charge from anions to cations, so they compare only between sites with like neighbours, and to about 0.03 electron. A positive imbalance makes Vzz more positive, but uneven p orbitals, which aren't counted, often outweigh it."]}, "run_times": {"this_property": ["r²SCAN single point with electric field gradients, 2 runs (16 atoms): 6 s (504 k-points) and 11 s (1,008 k-points) on 16 vCPUs (AMD EPYC).", "r²SCAN single point (16 atoms, 504 k-points): 12 s on 16 vCPUs (AMD EPYC).", "Together these used 7.7 vCPU-minutes."]}}